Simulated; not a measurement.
{"material": "amorphous Sn₃₁Zn₃₀Si₂₄Ga₁₅ oxide", "nominal_atomic_percent": {"Ga": 5.71, "O": 61.9, "Si": 9.14, "Sn": 11.81, "Zn": 11.43}, "how_its_cells_were_made": "The learned potential PET-MAD-S 1.6 cooled 6 melts of about 102 atoms (starting temperature 3300 to 4300 K) at 73 to 94 K/ps, with its pressure corrected to DFT's, to 45% of their starting temperature, and then to 300 K in a few ps. VASP, in r²SCAN+rVV10 without spin, then relaxed each glass's atoms and volume at 0 K. Springs kept the hot anions from pairing. So fast a quench leaves more disorder than a real glass has, and the composition may really crystallise or unmix.", "cell": "Number 6 of 6. One cell's values scatter about the glass's.", "atoms_in_the_cell": {"Ga": 6, "O": 63, "Si": 9, "Sn": 12, "Zn": 12}, "structure": {"method": "A learned potential's quench, last relaxed in r²SCAN+rVV10 by our DFT code.", "cubic_cell_side_angstrom": 10.784, "positions_angstrom": {"Ga": [[9.28, 0.42, 6.08], [2.02, 3.37, 9.46], [5.38, 9.01, 1.22], [9.96, 2.96, 7.98], [6.19, 0.21, 7.25], [8.7, 3.24, 0.15]], "O": [[3.54, 8.44, 5.06], [6.09, 8.6, 4.45], [0.58, 3.99, 8.43], [2.48, 5.02, 6.76], [9.66, 3.89, 4.4], [10.64, 6.68, 6.54], [1.55, 9.35, 0.75], [3.57, 7.71, 10.58], [10.55, 1.45, 7.11], [8.12, 10.19, 4.92], [1.45, 2.55, 0.3], [3.24, 0.74, 3.6], [3.8, 8.73, 2.08], [8.62, 8.98, 9.33], [4.55, 6.74, 8.46], [7.91, 1.27, 2.79], [3.85, 4.21, 4.56], [10.39, 9.63, 7.1], [9.28, 7.02, 0.62], [7.27, 4.44, 4.79], [5.86, 3.94, 7.38], [9.98, 3.45, 1.41], [7.43, 4.9, 1.7], [10.2, 6.32, 2.99], [1.55, 3.04, 5.16], [2.13, 5.35, 9.8], [0.17, 10.65, 9.56], [5.53, 0.52, 5.59], [0.74, 1.5, 2.46], [10.41, 0.48, 4.58], [5.29, 1.46, 8.37], [7.98, 0.35, 7.61], [3.92, 3.61, 9.23], [5.42, 6.67, 5.95], [3.67, 2.71, 6.71], [2.09, 7.71, 7.4], [5.48, 10.57, 2.46], [6.77, 7.91, 0.87], [5.15, 2.2, 2.16], [1.9, 6.07, 4.38], [9.3, 2.13, 9.5], [2.14, 0.06, 5.95], [5.83, 10.36, 10.72], [5.38, 9.39, 7.85], [4.04, 4.86, 1.23], [0.04, 7.03, 9.21], [0.41, 8.54, 4.23], [8.63, 4.69, 9.85], [5.99, 5.19, 10.22], [2.08, 1.58, 8.9], [1.89, 6.85, 1.59], [8.16, 1.97, 5.54], [9.65, 9.1, 2.34], [2.76, 10.08, 9.02], [4.66, 6.53, 3.44], [6.98, 2.58, 0.19], [7.69, 6.65, 8.55], [3.47, 0.69, 0.84], [8.52, 0.06, 0.5], [8.55, 7.65, 4.2], [1.5, 4.1, 2.54], [8.81, 4.0, 7.0], [7.77, 8.25, 6.58]], "Si": [[4.71, 2.94, 7.95], [2.65, 8.22, 1.08], [4.87, 7.54, 4.66], [0.69, 2.96, 1.7], [2.85, 3.79, 5.8], [7.63, 8.68, 5.0], [9.96, 7.88, 3.38], [8.46, 3.55, 5.44], [4.21, 0.89, 2.29]], "Sn": [[1.58, 7.67, 5.5], [9.51, 7.9, 7.9], [1.4, 1.22, 4.39], [8.98, 0.15, 9.35], [1.75, 0.4, 10.68], [1.2, 0.1, 7.73], [4.09, 5.68, 10.14], [6.16, 7.55, 7.65], [3.07, 5.44, 2.86], [6.8, 0.92, 1.2], [7.61, 6.15, 0.12], [1.17, 5.9, 8.0]], "Zn": [[5.54, 4.7, 5.47], [0.31, 6.67, 0.38], [7.38, 4.61, 8.37], [0.39, 4.93, 4.11], [8.55, 5.13, 3.17], [4.47, 0.12, 9.52], [5.8, 3.89, 1.27], [9.49, 0.17, 2.92], [6.88, 1.0, 4.35], [8.61, 8.84, 0.67], [3.43, 8.34, 8.63], [3.93, 10.39, 5.2]]}}, "density": {"method": "The volume that VASP's r²SCAN+rVV10 gave after the learned potential's quench.", "known_error": "It was 4% from the measured density (root mean square) in 45 oxide glasses and dense films.", "g_per_cm3": 5.15}, "thermal_conductivity": {"method": "Calculated by the harmonic theory of Allen and Feldman, in r²SCAN+rVV10 without spin, by our plane-wave PAW DFT code. That relaxed the cell's atoms again at its volume, to 0.003 eV/Å, and found its force constants by perturbation theory, at 500 eV and Γ. They were interpolated to 4×4×4 wavevectors, with the long-ranged forces of the Born charges. A mode's diffusivity sums its couplings to the others by the heat flux, and we gave that sum's delta function a Gaussian's standard deviation of 1.1 meV, which is four spacings of the lower half of the modes. The modes have Bose–Einstein statistics, and the structure is frozen at every temperature. Anharmonicity, the long free paths of sound waves, any electrons' heat and a film's interfaces are left out.", "known_error": "It usually reads low, and it failed its check on films. For about 55 bulk oxide glasses at room temperature, it gave a median 0.8 of the measured value, and 0.65 to 1.1 for eight in ten. About a quarter of those were measured as diffusivities, which we multiplied by our own heat capacities. For 19 oxide and nitride films the median was 0.8 too, but that range was 0.5 to 1.6, and it predicted the changes between one laboratory's films no better than assuming none. In–Zn and In–Ga–Zn oxides read 0.45 to 0.75, and no oxide of Hf or Zr could be checked. Other temperatures are nearly unchecked, and the cold values can be much lower still, as Si₃N₄'s was at 100 K.", "at_300_k_w_per_m_k": 0.707, "along_x_y_and_z_at_300_k_w_per_m_k": [0.758, 0.687, 0.676], "by_temperature_w_per_m_k": {"100 K": 0.409, "150 K": 0.534, "200 K": 0.615, "250 K": 0.669, "300 K": 0.707, "400 K": 0.756, "500 K": 0.784, "600 K": 0.801}}, "dielectric_response": {"method": "Perturbation theory in r²SCAN+rVV10 by our DFT code, on a shifted 2×2×2 mesh, with the ions' part from the harmonic modes at Γ. One soft mode can dominate that part in a cell.", "known_error": "These weren't themselves checked against measurements. In 356 oxide cells both constants were a median 2% above those of a method in VASP, whose static constant erred by about 25% against measured oxides. That one was 1.6 to 1.8 times too high for five of nine films with much La or Zr, and only 0.4 to 0.6 of the four highest measured constants, those of Nb₂O₅, SrTa₂O₆, LaLuO₃ and a bismuth borate.", "electronic_dielectric_constant": 3.54, "static_dielectric_constant": 13.8, "mean_born_charges_e": {"Ga": 2.98, "O": -1.92, "Si": 3.3, "Sn": 3.93, "Zn": 2.19}}, "run_times": ["r²SCAN+rVV10 relaxation, perturbation theory with a field and Allen–Feldman sums in our DFT code (102 atoms): 576 s on 16 vCPUs (AMD EPYC)."]}